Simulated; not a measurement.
{"what": "the Al 2p, W 4f and O 1s XPS lines at a defect", "defect": "Al in place of W", "place": "in the electrode's outer plane at interface 1", "stack": "monoclinic HfO₂(010) between W(110) electrodes with 5.6 more O per nm²", "series": ["XPS lines: The electrode's outermost W site at interface 1, in a stack of monoclinic HfO₂(010) between W(110) electrodes with 5.6 more O per nm², by what takes it"], "model": "The clean cell has 255 atoms and an area of 107 Å², with sides of 10.6 and 10.2 Å. It repeats the electrode and the oxide with no vacuum, so it's a shorted capacitor with two interfaces, whose outer planes of metal are 21.5 Å apart. The electrode is 5 atomic planes of bcc W(110). It's strained by +1.9% and −1.6% in the plane, to fit the oxide, which has r²SCAN's lattice. The oxide has 6 O atoms beyond its formula for each interface. From interface 1 to 2, its planes of 8 cations have 14, 16, 16, 16, 16, 16, 16 and 14 O atoms before, between and after them. The learned potential PET-MAD annealed its faces from 2200 K, with springs that kept the electrode whole and the layers from mixing. r²SCAN took the lowest of 3 such stacks, tried 28 local disturbances on it (none of the last round lowered it by over 0.06 eV), and relaxed its atoms and period. It is one model, and a real interface has many structures.", "method": "XPS binding energies by ΔSCF in VASP 6.6.1, with plane waves to 420 eV and PAW potentials, in the meta-GGA r²SCAN, the meta-GGA LAK and the GGA PBEsol, each self-consistent. A binding energy is the total energy with one core electron taken from one atom, less the ground state's, with the atoms held. The valence electrons relax about the hole. The hole is spherical and has no spin, and the other core electrons are frozen, so there are no multiplets, spin–orbit splittings, satellites or widths. The structures were relaxed beforehand in our DFT code's r²SCAN. The runs have the one k-point (¼, ¼, 0), 0.2 eV of Gaussian smearing and no spin. The electron goes to the Fermi level, so the cell stays neutral. The hole's periodic images are removed by this study's own model of a Gaussian charge between grounded plates, with the oxide's calculated optical permittivity. The metal's electrons screen the hole, partly on its own atom, whose gain is counted in the bands within about 1 eV of the Fermi level. Holes are made only in the metal and within about 5.5 Å of it, since in so small a cell a further one and its images can pull the oxide's conduction band down to the Fermi level. The defect has the lowest form that a search found near its site, from starts that were built by rule or proposed by learned potentials. It's named as it was built, and its bonds show what it became. Only a few of the added and near atoms have a hole. Most near ones were picked for a bond to an added atom or for the largest change of their potential in our DFT code, so they aren't typical. The Fermi level sets its charge. Its own images are removed by that model too, with the static permittivity and a charge that is fitted to the far atoms' levels. The PAW files are Al_GW, Hf_sv_GW, O and W_sv_GW. Where mixing didn't settle, a run went on by direct minimisation, and any error from FEXCP is that first try's.", "known_errors": "Against measurements, this study's HSE06 values (r²SCAN's at metals) were off on average by 0.32 eV (28.4%) in 55 shifts of atoms at interfaces or defects (with the right sign in 50 of the 51 of 0.3 eV or more), 0.33 eV (12.1%) in 16 shifts between layers (with the right sign in 16 of the 16 of 0.3 eV or more) and 0.42 eV (42% of a typical shift of 1 eV) in 38 lines counted from another element's or from a metal's Fermi level. Our marks are 25% with nine right signs in ten for each of the first two groups, and 0.5 eV for the third. By those, the first misses. Without GeO₂'s values, whose miss led us to change Ge's PAW file, the first group was 0.29 eV (26.6%) off, and the first misses. 49 more measured values have no calculated one. A measured peak's assignment to a bonding is itself often inferred, and some were measured on another shell, as Ga's and Ge's 3d. Of the shifts in the first two groups, W's 3 were 0.08 eV (22%) off, too small; O's 12 were 0.50 eV (32.1%) off. As a test of the frozen core, HSE06's shifts between gas molecules were set against all-electron ΔSCF in PySCF: Al 2p was, on average over 2 shifts, 0.15 eV (12%) off; W 4f was, in one shift, 0.20 eV (5%) too large; O 1s was, on average over 15 shifts, 0.02 eV (1%) off. The oxide's binding energies include this model's interface dipole, and are probably too high: against 18 measurements, such stacks' barriers for electrons in our DFT code's HSE06 were 0.8 eV off on average (25%) with oxidised interfaces and 1.3 eV (42%) with stoichiometric ones, mostly too low. In r²SCAN, in two stacks on Ru, a 4 × 4 mesh of k-points lowered the metal's line by 0.12 to 0.13 eV, which can be most of a metal atom's shift, and six of the oxide's by up to 0.06 eV (6% of a shift of 1 eV). In four stacks, twice the area moved eight of the oxide's lines by −0.07 to +0.12 eV. It raised most those whose hole draws part of an electron into the oxide, as happens where the barrier is low. ", "conventions": "A shift is positive where the binding energy is higher, and counts from a layer's mean line in the clean stack: W 4f from that of the electrode and O 1s from that of the monoclinic HfO₂(010). A mean line is that of the layer's regular inner atoms, with their mean initial state and the mean screening of up to three of them. In the oxide they are those 3 to 5.5 Å from the metal, which screens them more than it would a thick film, and so unevenly that this zero is uncertain by a few tenths of an eV. A shift's initial-state part is that of the core's Kohn–Sham level in the ground state, and its final-state part is the rest, which comes from how the hole is screened. Each binding energy is calculated as a difference from the same line in a gas, and put on an absolute scale by the measured Al 2p at 79.33 eV in Al(C₅H₇O₂)₃ (as given in Schaaf, Lawrence Berkeley Laboratory preprint LBL-4176, 1975, on an old scale that is probably about 0.2 eV low), W 4f₇/₂ at 37.92 eV in W(CO)₆ (as given in Chen, Lawrence Berkeley Laboratory preprint LBL-11443, 1980) and O 1s at 539.9 eV in H₂O (as given in Huang, J. Chem. Theory Comput., 20, 7990, 2024). A shift uses no measured value. Bader charges are our DFT code's, in r²SCAN, without the hole. Atoms keep their numbers in the clean stack. A depth counts from the plane that divides two layers, which an interface's own atoms can lie on either side of. Added atoms follow the last. A change is an atom's binding energy with the defect, less its own in the clean stack. Places in Å count from the defect's centre, with z across the layers.", "mean_lines_of_the_clean_stack": [{"line": "W 4f", "layer": "electrode", "inner_atoms": 15, "of_which_a_hole_counts_in_the_mean": 1, "shift_eV": "the zero", "W 4f₇/₂ binding energy from the Fermi level, eV": {"r²SCAN": 31.09, "LAK": 31.16, "PBEsol": 31.14}, "standard_deviation_of_their_initial_state_shifts_in_PBEsol_eV": 0.03}, {"line": "O 1s", "layer": "monoclinic HfO₂(010)", "inner_atoms": 32, "of_which_a_hole_counts_in_the_mean": 3, "shift_eV": "the zero", "O 1s binding energy from the Fermi level, eV": {"r²SCAN": 531.06, "LAK": 531.03, "PBEsol": 531.15}, "standard_deviation_of_their_initial_state_shifts_in_PBEsol_eV": 0.31, "part of the line that is screening by the other layers, in the continuum model, eV": -0.27}], "the_same_atoms_in_the_clean_stack": [{"atom": "W71", "place": "in the electrode's outer plane at interface 1", "bonds_angstrom": {"O80": 2.32, "W58": 2.612, "W70": 2.643, "W54": 2.694, "W64": 2.733, "W75": 2.779, "W67": 2.802, "W57": 3.088, "W48": 3.124, "W66": 3.18}, "bader_charge": 0.2, "W 4f shift, eV": {"r²SCAN": -0.1, "LAK": -0.13, "PBEsol": -0.09}, "parts_of_PBEsol's_shift_eV": {"initial_state": 0.06, "final_state": -0.15}, "W 4f₇/₂ binding energy from the Fermi level, eV": {"r²SCAN": 30.99, "LAK": 31.03, "PBEsol": 31.05}}, {"atom": "O78", "place": "1.9 Å into the monoclinic HfO₂(010) from the electrode's outer plane at interface 1", "bonds_angstrom": {"Hf90": 2.021, "W70": 2.049, "Hf84": 2.05}, "bond_angles_degrees": [101, 112, 143], "bader_charge": -1.31, "O 1s shift, eV": {"r²SCAN": -0.26, "LAK": -0.31, "PBEsol": -0.17}, "parts_of_PBEsol's_shift_eV": {"initial_state": 0.3, "final_state": -0.47}, "O 1s binding energy from the Fermi level, eV": {"r²SCAN": 530.8, "LAK": 530.71, "PBEsol": 530.98}, "its_gain_of_electrons_with_the_hole_in_r²SCAN": -0.03}], "with_the_defect": [{"place": "in the electrode's outer plane at interface 1", "new_bonds_angstrom": {"W53–Al256": 2.77, "W54–Al256": 3.14, "W56–Al256": 3.15, "W57–Al256": 2.73, "W65–Al256": 3.19, "W66–Al256": 2.77, "W69–Al256": 2.83, "W71–Al256": 2.69, "W74–Al256": 2.88, "W75–Al256": 3.04, "O78–Al256": 1.87}, "atoms_with_a_hole": [{"atom": "Al256", "which": "added", "place": "in the electrode's outer plane at interface 1", "bonds_angstrom": {"O78": 1.873, "W71": 2.691, "W57": 2.73, "W53": 2.765, "W66": 2.766, "W69": 2.834, "W74": 2.879, "W75": 3.04, "W54": 3.144, "W56": 3.149, "W65": 3.195}, "bader_charge": 1.59, "Al 2p binding energy from the Fermi level, eV": {"r²SCAN": 72.74, "LAK": 72.68, "PBEsol": 72.97}}, {"atom": "W71", "which": "bonded to the added Al", "place": "in the electrode's outer plane at interface 1", "bonds_angstrom": {"O80": 2.407, "W58": 2.574, "W54": 2.651, "W64": 2.675, "Al256": 2.691, "W67": 2.776, "W75": 2.791, "W48": 3.068, "W57": 3.085, "W66": 3.218}, "bader_charge": -0.12, "W 4f shift, eV": {"r²SCAN": -0.37, "LAK": -0.39, "PBEsol": -0.34}, "parts_of_PBEsol's_shift_eV": {"initial_state": -0.15, "final_state": -0.19}, "W 4f₇/₂ binding energy from the Fermi level, eV": {"r²SCAN": 30.73, "LAK": 30.77, "PBEsol": 30.8}, "change_eV": {"r²SCAN": -0.27, "LAK": -0.26, "PBEsol": -0.25}, "parts_of_PBEsol's_change_eV": {"initial_state": -0.21, "final_state": -0.04}}, {"atom": "O78", "which": "bonded to the added Al", "place": "1.7 Å into the monoclinic HfO₂(010) from the electrode's outer plane at interface 1", "bonds_angstrom": {"Al256": 1.873, "Hf90": 2.059, "Hf84": 2.147, "W69": 2.587}, "bader_charge": -1.49, "O 1s shift, eV": {"r²SCAN": -0.25, "LAK": -0.3, "PBEsol": -0.22}, "parts_of_PBEsol's_shift_eV": {"initial_state": 0.21, "final_state": -0.43}, "O 1s binding energy from the Fermi level, eV": {"r²SCAN": 530.8, "LAK": 530.73, "PBEsol": 530.93}, "its_gain_of_electrons_with_the_hole_in_r²SCAN": -0.01, "change_eV": {"r²SCAN": 0.0, "LAK": 0.01, "PBEsol": -0.05}, "parts_of_PBEsol's_change_eV": {"initial_state": -0.09, "final_state": 0.04}}], "near_atoms_angstrom": {"Al256": [0.0, 0.0, 0.0], "O78": [0.02, -0.8, 1.69], "W71": [0.24, 2.67, -0.17], "W57": [-1.18, 0.93, -2.28], "W53": [1.27, -1.1, -2.2], "W66": [2.7, 0.6, -0.06], "W69": [-0.23, -2.82, 0.1], "W74": [-2.77, -0.79, -0.11], "W75": [-2.42, 1.84, -0.03], "Hf84": [1.44, 0.5, 2.64], "W54": [1.53, 1.6, -2.23], "W56": [-1.38, -1.73, -2.24], "W65": [2.45, -2.05, -0.11], "O249": [2.71, -0.8, 1.65], "O247": [-2.0, 1.77, 1.99], "O82": [-2.67, -0.88, 1.92], "O244": [2.7, 1.82, 1.71]}, "PBEsol's initial-state changes of the near atoms' lines, with no hole, eV": {"O78 1s": -0.09, "W71 4f": -0.21, "W57 4f": -0.02, "W53 4f": -0.03, "W66 4f": -0.2, "W69 4f": 0.0, "W74 4f": -0.09, "W75 4f": 0.03, "Hf84 4f": 0.25, "W54 4f": -0.06, "W56 4f": 0.0, "W65 4f": 0.04, "O249 1s": 0.04, "O247 1s": 0.06, "O82 1s": 0.05, "O244 1s": -0.03}}], "agreement_of_the_functionals_on_the_changes": {"margin": 0.1, "all methods": {"on_each_atom's_sign": {"agree": 1, "disagree": 0, "too_close_to_tell": 1}, "on_each_pair's_order": {"agree": 1, "disagree": 0}}, "LAK against r²SCAN": {"on_each_atom's_sign": {"agree": 1, "disagree": 0, "too_close_to_tell": 1}, "on_each_pair's_order": {"agree": 1, "disagree": 0}, "mean_difference": 0.01, "mean_absolute_difference_as_percent_of_the_mean_size": 7.4, "mean_absolute_difference_in_changes_between_atoms_as_percent_of_their_mean_size": 0.0}, "PBEsol against r²SCAN": {"on_each_atom's_sign": {"agree": 1, "disagree": 0, "too_close_to_tell": 1}, "on_each_pair's_order": {"agree": 1, "disagree": 0}, "mean_difference": -0.015, "mean_absolute_difference_as_percent_of_the_mean_size": 25.9, "mean_absolute_difference_in_changes_between_atoms_as_percent_of_their_mean_size": 25.9}}, "median minutes for one hole on 32 CPUs, with each functional starting from the last one's orbitals": {"PBEsol": 19.7, "r²SCAN": 8.9, "LAK": 14.3}, "run_times": ["single points of the ground state in VASP, in PBEsol, then r²SCAN, then LAK, 2 runs (255 atoms): 2,324 to 2,667 s each on 32 vCPUs (AMD EPYC).", "single points with a core hole in VASP, in PBEsol, then r²SCAN, then LAK, 9 runs (255 atoms): 1,901 to 3,626 s each on 32 vCPUs (AMD EPYC, Intel Xeon)."]}